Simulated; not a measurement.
{"formula": "PbZrO3", "space_group": "P4mm", "property": "electronic permittivity and Born charges", "method": {"name": "HSE06 perturbation theory, with the ions held, on the structure from r²SCAN", "program": "dft", "known_error": "In our tests of HSE06 on 19 crystals without moments, the electronic permittivity was typically 2% from the measured one, and at worst 35% too low."}, "notes": ["The indices and the reflectance, at normal incidence, hold well below the gap and above the vibrations, and the polarisability is by Clausius and Mossotti's relation. A single permittivity is a mean over directions, and the single index and the reflectance follow from the mean electronic permittivity. The principal indices are listed lowest first, and the birefringence is their spread.", "Tensors have x along a and y in the plane of a and b, and a Born tensor is that of the atom at its site's listed position, with a row for each direction of the field. An element's sites are numbered in the structure's order.", "The values leave out spin–orbit coupling.", "The remaining notes are on the crystal's structure and ground state.", "The gap in r²SCAN is typically 20 to 30% too narrow, by our tests.", "With spin–orbit coupling a gap in r²SCAN is usually too narrow, so it needn't be nearer the real one than the gap without."], "caution": "Some of these results are doubtful; see the notes after them.", "structure": {"cell": {"a": 4.134, "c": 4.281}, "sites": [["Pb", "1a", 0, 0, 0], ["Zr", "1b", 0.5, 0.5, 0.4279], ["O", "1b", 0.5, 0.5, 0.8878], ["O", "2c", 0.5, 0, 0.3483]], "relaxed_in": "r²SCAN", "starting_structure": "a calculated one from the Open Quantum Materials Database"}, "values": {"electronic_permittivity": 5.21, "refractive_index": 2.28, "principal_refractive_indices": [2.245, 2.301, 2.301], "birefringence": 0.056, "reflectance_below_the_gap": 0.153, "electronic_polarisability_Å3_per_formula_unit": 10.2, "electronic_permittivity_tensor": [[5.3, 0, 0], [0, 5.3, 0], [0, 0, 5.04]], "born_charges_e": [{"site": "Pb", "mean": 3.48, "tensor": [[3.83, 0, 0], [0, 3.83, 0], [0, 0, 2.78]]}, {"site": "Zr", "mean": 5.52, "tensor": [[5.39, 0, 0], [0, 5.39, 0], [0, 0, 5.79]]}, {"site": "O1", "mean": -2.96, "tensor": [[-2.21, 0, 0], [0, -2.21, 0], [0, 0, -4.45]]}, {"site": "O2", "mean": -3.02, "tensor": [[-2.71, 0, 0], [0, -4.29, 0], [0, 0, -2.06]]}]}, "measured": ["Measured on PbZrO3 (Pbam): electronic permittivity 4.8.", "Measured on PbZrO3 (Pbam): refractive index 2.2 (at 589 nm, greatest principal value).", "Measured on PbZrO3 (Pbam): refractive index 2.16 (at 589 nm, least principal value)."], "ground_state": {"method": "r²SCAN", "program": "dft", "energy_above_hull_meV_per_atom": 48, "magnetic_order": "none"}, "notes_on_the_results": {"notes": ["The structure's stability wasn't tested in HSE06. In r²SCAN a vibration at Γ is imaginary, at 63i cm⁻¹.", "The remaining notes are on the crystal's structure and ground state.", "Another structure of this formula, a measured one (COD 2003071) in space group Pbam, lies 14 meV per atom below the crystal."]}, "run_times": {"this_property": ["HSE06 single point (5 atoms, 36 k-points): 7 s on 16 vCPUs (AMD EPYC).", "HSE06 DFPT permittivity and Born charges with their ground state (5 atoms, 36 k-points, 8×8×8 k-mesh for the field's response in a reduced basis, 10×10×10 k-mesh for the sum of the electric susceptibility, 3×3×3 k-mesh for the exact exchange in that response): 2.8 min on 16 vCPUs (AMD EPYC).", "Together these used 47 vCPU-minutes."]}}